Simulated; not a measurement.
{"material": "amorphous ZrO₂", "defect": "As in place of Zr", "method": "These results are calculated by density functional theory, in the hybrid HSE06 unless a key names another functional. The film is modelled by 6 periodic cells, with no surface, which were chosen from 12 for a low energy and a wide gap. First the learned potential PET-MAD-S 1.6 quenched them from the melt at about 70 K/ps, with springs to keep hot anions from pairing. r²SCAN then aged each by keeping whichever of over 100 local disturbances lowered it, and r²SCAN+rVV10 relaxed it to zero stress. Plain r²SCAN then relaxed its atoms once more. Each site is a random Zr atom of a cell. The film only relaxes about the defect, and isn't melted or annealed with it, so an impurity that was there during growth may be bonded otherwise. Our plane-wave PAW DFT code relaxed each charge at fixed volume and spin, first in r²SCAN (500 eV) from distorted starts and from the neighbouring charges' structures, and then in HSE06 (450 eV) from the best of those, at Γ. Spin–orbit coupling and zero-point motion are left out. Charged cells have Kumagai and Oba's correction, and vertical levels that of Gake et al., both in our own code, with the film's dielectric constants from perturbation theory in r²SCAN, at Γ in one to three of its cells.", "known_error": "In our tests, mostly on vacancies, H and main-group guests in oxides and nitrides, a site's thermodynamic level in HSE06 moved by 0.05 eV in VASP at the same structures (root mean square), by 0.2 in a cell four times as large, and by 0.2 with 60% more starts, which moved a mean of six sites by 0.1. Most hardly moved, and a few by 1 eV or more. Those starts moved HSE06's vertical levels by 0.4 eV, and formation energies in both HSE06 and r²SCAN by 0.2, apart from two sites in Si₃N₄. Where we compared them, HSE06's gaps of such cells lay from about 1.5 eV under measured ones (SiO₂ and AlN) to about 1 over (Nb₂O₅), so whether a level near an edge is in a real film's gap isn't settled.", "check_against_measurements": "In HSE06, eleven vertical levels in amorphous oxides were 0.9 eV from measured absorption, photoemission and detrapping energies (root mean square), which misses our bar of 0.6, though an absorption also has the attraction that these leave out. The error in a change was 1.2 eV, against 2.1 for predicting none. HSE06's thermodynamic levels in two silicate glasses failed against redox potentials in melts: under 80% of pairs were in order, and changes were worse than predicting none. A melt compensates each charge and these cells don't, and the errors follow the defect's charge, by about 1 eV for each unit.", "definitions": "A level is the Fermi level at which two relaxed charges are equal in energy, whatever barrier lies between them. A vertical level keeps the atoms of its first charge, and has no attraction between electron and hole. Each method's edges are its own highest filled and lowest empty levels of the same cell with nothing added. They can be tail states, and they and the film's own traps can lie on the miscoordinated atoms that a fast quench leaves. U is the level at which a charge gains an electron less that at which it loses one. It is given only at sites where every carrier is on or beside the defect, and the spin on the As changes in both steps with no bond between anions made or broken, so its mean needn't be the difference of the mean levels. A carrier counts as spread if under about half of it lies in a sphere of 15 atoms' volume. So small a cell can't hold a shallow, hydrogen-like state. A state with no unpaired electron is spin-restricted. Each method has its own state of each charge, which is the lowest that it found, except that one with a spread carrier has to be 0.7 eV lower to count, and one with a carrier trapped elsewhere 0.5 eV. Charges that weren't tried can be lower, as the film itself can trap further carriers. A bond is any contact within 0.45 Å of the covalent radii's sum that no third atom bridges at over 80°. Formation energies have the Fermi level at the method's own valence edge, and exchange atoms with black As and ω-Zr. They leave out what the glass itself gained, where undoing the defect shows a gain. If the As held all the change, its formal valence would be the charge plus 4.", "charges_tried": ["+1", "0", "−1"], "sites": 6, "levels": [{"charges": "+1/0", "above_valence_edge_in_hse06_ev": {"mean": 3.41, "standard_deviation": 0.24, "sites": 6}, "below_conduction_edge_in_hse06_ev": {"mean": 1.8, "standard_deviation": 0.22, "sites": 6}, "above_valence_edge_by_site_in_hse06_ev": [3.64, 3.53, 3.48, 3.16, 3.05, 3.58], "above_valence_edge_in_r2scan_ev": {"mean": 2.5, "standard_deviation": 0.25, "sites": 6}}, {"charges": "0/−1", "above_valence_edge_in_hse06_ev": {"mean": 1.97, "standard_deviation": 0.33, "sites": 6}, "below_conduction_edge_in_hse06_ev": {"mean": 3.24, "standard_deviation": 0.38, "sites": 6}, "above_valence_edge_by_site_in_hse06_ev": [2.08, 2.19, 2.37, 2.06, 1.47, 1.68], "above_valence_edge_in_r2scan_ev": {"mean": 1.29, "standard_deviation": 0.34, "sites": 6}}, {"charges": "+1/−1", "above_valence_edge_in_hse06_ev": {"mean": 2.69, "standard_deviation": 0.25, "sites": 6}, "below_conduction_edge_in_hse06_ev": {"mean": 2.52, "standard_deviation": 0.27, "sites": 6}, "above_valence_edge_by_site_in_hse06_ev": [2.86, 2.86, 2.93, 2.61, 2.26, 2.63], "above_valence_edge_in_r2scan_ev": {"mean": 1.89, "standard_deviation": 0.26, "sites": 6}}], "vertical_levels": [{"from_charge": "+1", "to_charge": "0", "above_valence_edge_in_hse06_ev": {"mean": 5.0, "sites": 1}, "below_conduction_edge_in_hse06_ev": {"mean": 0.26, "sites": 1}, "above_valence_edge_by_site_in_hse06_ev": [null, null, null, null, 5.0, null], "notes_on_hse06": ["At 5 of the 6 sites there is no value, as a carrier lay away from the defect, the orbital nearest the gap wasn't the defect's, the changed state wasn't found on it, or a calculation failed. The mean leaves such sites out."]}, {"from_charge": "0", "to_charge": "+1", "above_valence_edge_in_hse06_ev": {"mean": 1.15, "standard_deviation": 0.24, "sites": 6}, "below_conduction_edge_in_hse06_ev": {"mean": 4.05, "standard_deviation": 0.3, "sites": 6}, "above_valence_edge_by_site_in_hse06_ev": [1.21, 1.14, 1.52, 1.13, 0.76, 1.16]}, {"from_charge": "0", "to_charge": "−1", "above_valence_edge_in_hse06_ev": {"mean": 3.67, "standard_deviation": 0.25, "sites": 6}, "below_conduction_edge_in_hse06_ev": {"mean": 1.54, "standard_deviation": 0.26, "sites": 6}, "above_valence_edge_by_site_in_hse06_ev": [3.65, 3.99, 3.84, 3.59, 3.26, 3.72]}, {"from_charge": "−1", "to_charge": "0", "above_valence_edge_in_hse06_ev": {"mean": 0.74, "standard_deviation": 0.32, "sites": 5}, "below_conduction_edge_in_hse06_ev": {"mean": 4.46, "standard_deviation": 0.37, "sites": 5}, "above_valence_edge_by_site_in_hse06_ev": [0.35, 1.02, 1.05, 0.8, null, 0.49], "notes_on_hse06": ["At 1 of the 6 sites there is no value, as a carrier lay away from the defect, the orbital nearest the gap wasn't the defect's, the changed state wasn't found on it, or a calculation failed. The mean leaves such sites out."]}], "u_by_charge_in_hse06_ev": {"0": {"mean": -1.43, "standard_deviation": 0.31, "sites": 6}}, "states_in_hse06": [{"charge": "+1", "sites_where_it_is_the_lowest_of_the_charges_tried_somewhere_in_the_gap": 6, "sites_by_unpaired_electrons": {"0": 6}, "bonds_of_the_added_As": {"O": {"mean_number": 5.0, "mean_length_angstrom": 1.78}}, "formation_energy_in_r2scan_ev": {"mean": 6.11, "standard_deviation": 0.48, "sites": 6}}, {"charge": "0", "sites_by_where_its_carriers_lie": {"on or beside the defect": 6}, "sites_where_it_is_the_lowest_of_the_charges_tried_somewhere_in_the_gap": 0, "sites_by_unpaired_electrons": {"1": 6}, "sites_by_element_with_most_spin": {"As": 6}, "spin_on_the_added_As_where_the_state_has_unpaired_electrons": {"mean": 0.35, "standard_deviation": 0.02, "sites": 6}, "bonds_of_the_added_As": {"O": {"mean_number": 4.2, "mean_length_angstrom": 1.87}}, "formation_energy_in_r2scan_ev": {"mean": 8.61, "standard_deviation": 0.3, "sites": 6}}, {"charge": "−1", "sites_by_where_its_carriers_lie": {"on or beside the defect": 6}, "sites_where_it_is_the_lowest_of_the_charges_tried_somewhere_in_the_gap": 6, "sites_by_unpaired_electrons": {"0": 6}, "bonds_of_the_added_As": {"O": {"mean_number": 3.2, "mean_length_angstrom": 1.84}, "Zr": {"mean_number": 0.3, "mean_length_angstrom": 3.12}}, "formation_energy_in_r2scan_ev": {"mean": 9.9, "standard_deviation": 0.15, "sites": 6}}], "film": {"cells": 6, "atoms_in_a_cell": {"O": 72, "Zr": 36}, "atoms_of_all_its_cells_by_number_of_bonds_in_r2scan": {"O": {"2": 12, "3": 262, "4": 156, "5": 2}, "Zr": {"5": 6, "6": 79, "7": 109, "8": 21, "9": 1}}, "density_in_r2scan_rvv10_g_per_cm3": 5.51, "static_dielectric_constant_in_r2scan": 21.55, "electronic_dielectric_constant_in_r2scan": 4.72, "gap_in_hse06_ev": 5.21, "gap_in_r2scan_ev": 4.05, "cells_found_to_trap_one_hole_stably_with_nothing_added_in_hse06": "6 of 6", "level_of_that_hole_above_valence_edge_in_hse06_ev": {"mean": 0.97, "standard_deviation": 0.06, "sites": 6}, "cells_found_to_trap_one_electron_stably_with_nothing_added_in_hse06": "6 of 6", "level_of_that_electron_above_valence_edge_in_hse06_ev": {"mean": 4.61, "standard_deviation": 0.12, "sites": 6}}, "run_times": ["a batch of r²SCAN relaxations in our DFT code, 79 runs (108 atoms): 10 to 521 s each on 16 vCPUs (AMD EPYC, Intel Xeon).", "a batch of HSE06 relaxations in our DFT code, 33 runs (108 atoms): 39 to 354 s each on 16 vCPUs (AMD EPYC, Intel Xeon).", "a batch of HSE06 single points in our DFT code, 6 runs (108 atoms): 143 to 196 s each on 16 vCPUs (AMD EPYC)."]}